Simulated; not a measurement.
{"formula": "Ga2AlSb3", "space_group": "I-4m2", "property": "vacancy", "of": {"defect": "Al vacancy", "charge": 0}, "method": {"name": "r²SCAN+rVV10 supercell, relaxed in a fixed cell", "program": "dft", "known_error": "In 25 pure metals the vacancy's energy was 0.3 eV from the measured one on average and up to 1.1 eV off, and five vacancies other than O's in compounds with a gap were 0.2 to 1.1 eV too low; no alloy or metallic compound was checked, and of magnetic compounds only two oxides, whose O vacancies were 0.3 and 0.9 eV too high."}, "notes": ["It is in a supercell of 60 atoms that repeats every 11.5 Å.", "In the compound the chemical potential of Al is at most its element's, and wherever it is lower, the vacancy costs less by as much.", "This functional tends to spread holes that may really be localised, with a distortion and a deep level, and no starting structure was made to localise a single one.", "Only the neutral defect was calculated, though in a crystal with a gap a charged one may cost less.", "The values leave out spin–orbit coupling.", "The remaining notes are on the crystal's structure and ground state.", "Without spin–orbit coupling, a narrow gap in r²SCAN+rVV10 of a compound of Sb, Te, Hg or Tl can be too wide as well as too narrow.", "With spin–orbit coupling a gap in r²SCAN+rVV10 is usually too narrow, so it needn't be nearer the real one than the gap without."], "caution": "Some of these results are doubtful; see the notes after them.", "structure": {"cell": {"a": 4.329, "c": 18.37}, "sites": [["Ga", "4e", 0, 0, 0.3328], ["Al", "2a", 0, 0, 0], ["Sb", "2c", 0, 0.5, 0.25], ["Sb", "4f", 0, 0.5, 0.584]], "relaxed_in": "r²SCAN+rVV10", "starting_structure": "a guess, made by putting other elements into another crystal's structure, and relaxing or resizing it with learned potentials"}, "values": {"formation_energy_with_its_atom_put_in_its_element_eV": 2.53, "the_same_with_no_atom_moved_eV": 3.09, "element_as": "fcc Al (space group Fm-3m)", "change_of_net_moment_muB": null}, "ground_state": {"method": "r²SCAN+rVV10", "program": "dft", "energy_above_hull_meV_per_atom": 3, "magnetic_order": "none"}, "notes_on_the_results": {"notes": ["The energy with no atom moved is rough, since it adds the gain by relaxing as found on the relaxation's coarser k-points.", "Relaxing moves the nearest atoms: 4 Sb by 0.33 Å inwards on average.", "It has no moment in this cell, where both spins share an odd number of electrons equally, though a lone vacancy would have at least one unpaired. The crystal's gap in r²SCAN+rVV10 is 0.84 eV, and the vacancy leaves 3.0 holes in the valence band or near it. Electrons or holes crowd the band of so small a cell, and an estimate of that, 0.13 eV, has been taken off the energy. Even so, the vacancy's energy can lie 0.5 eV from a lone one's.", "The final run's finer k-points raised the vacancy's energy by 0.11 eV, which is included. A learned potential (PET-OMat) gave DFT its first guess, and found no other low minimum by pushing the atoms around this vacancy. From the undistorted crystal, DFT reached the same energy. Three further starting structures for DFT had a new bond between two of the vacancy's anions, or one anion moved into the empty site. Those gave no clearly lower form. Also relaxed: the same site from a starting structure with an anion in the empty site, 0.99 eV higher (its largest move is Sb's 2.23 Å and its shortest new contact is Sb–Sb at 2.86 Å)."]}, "run_times": {"this_property": ["The learned potential PET-OMat, relaxations of a supercell with a vacancy (59 atoms, 1 defect position): 27 s on 16 vCPUs (Intel Xeon).", "r²SCAN+rVV10 relaxation in a fixed cell, 7 runs (8 k-points): from 50 s (59 atoms, 4 steps) to 66 s (59 atoms, 5 steps) on 16 vCPUs (AMD EPYC), summing to 7.1 min.", "r²SCAN+rVV10 single point, 12 runs (59 atoms): from 24 s (8 k-points) to 86 s (24 k-points) on 16 vCPUs (AMD EPYC), summing to 13 min.", "r²SCAN+rVV10 single point, 2 runs (6 atoms): 14 s (80 k-points) and 32 s (240 k-points) on 4 vCPUs (AMD EPYC).", "Together these used 5.5 vCPU-hours.", "Its runs, timed or not, include those on the perfect crystal, but not any shared ones behind its element's energy."]}}